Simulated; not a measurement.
{"step": "CNH2* → CNH* + H*", "face": "θ-CuAl₂(101)", "about": "Part of a network of reactions for the thermal atomic layer deposition of CuAl2 on itself. The slab was cut from the crystal at rev-vdW-DF2's lattice (a = 6.044, c = 4.870 Å), and is 6.3 Å thick, with its lowest 42% of atoms held and Al and Cu outermost. In rev-vdW-DF2 its surface energy is 20% above that of the lowest face that was tried, (001), at chemical potentials midway between those of the film's equilibria with its two neighbouring solids. In rev-vdW-DF2's tests of this slab with Cl, CO and an adatom, a finer k-mesh than the energies' moved an energy of adsorption by up to 0.03 eV (2.5%), a wider cell (where the site was the same) by 0.01 eV (1.1%), and more held layers by 0.11 eV (10.4%), where the percentages are of those energies' mean size. By rev-vdW-DF2's static energies this ending would take up more Al even at the film's Al-poor limit, so a lone fragment here binds to a face that would probably be partly covered. The film is taken to be this form of the crystal, though it may grow in another, or be amorphous.", "method": "Plane-wave PAW DFT in our DFT code. rev-vdW-DF2 made the structures and vibrations, from starts that learned potentials proposed, and r²SCAN+rVV10, optB88-vdW and RPBE are single points on those structures. optB88-vdW is close kin to rev-vdW-DF2, so their agreement shows little, and RPBE has no dispersion, so it binds large fragments too weakly. A star marks what is adsorbed. Each fragment is alone in its cell on a clean face, where a film that grows is crowded and rough. Energies are electronic, with no zero-point energy unless they say so. The slab is Al48Cu24, with its lowest 30 atoms held, in a cell of 1.41 nm² by 22.5 Å, with a dipole correction. Its k-mesh is 2×2 shifted for structures and 3×3 shifted for energies, which are extrapolated from a Gaussian smearing of 0.2 eV. Each energy had a search for lower electronic states. rev-vdW-DF2's also tested for a magnet, and the other methods have spin only where it found one. Wavenumbers are with the slab held still, so by the reduced mass the stretch of a bond to one of its atoms is too low, by up to about half where that atom is much the lighter. Reactants and products are each at their lowest found, and apart, from runs that aren't among those timed here. Atoms count as bonded within 1.22 times the sum of their covalent radii plus 0.1 Å, and hollows of different stacking aren't told apart.", "search": "The learned potential PET-MAD began 18 scans and 40 guesses with the bonds half made, and refined the lowest, which it also tried at 24 other places. Another learned potential climbed from 32 copies of the lowest tops. DFT tried 3 of the lowest paths, and a lower one may exist. Moves between sites and conformers are taken to be faster than the step. One calculator jumped between all these structures, which is the likely cause of any warning on its trajectory's energy.", "known_errors": ["Against 15 barriers of small molecules on Ru, Rh, Ir and NiAl, derived from measurements (three are those of functionals that match molecular beams, one of them RPBE), the mean absolute error was 0.41 eV (46% of the mean size) in rev-vdW-DF2, 0.50 (55%) in r²SCAN+rVV10, 0.35 (39%) in optB88-vdW and 0.16 (18%) in RPBE. On average rev-vdW-DF2 put the 7 from the gas 0.56 eV (77%) too low, the 5 splittings on the surface 0.29 eV (31%) too low and the 3 recombinations 0.28 eV (22%) too high. In rev-vdW-DF2, 29 differences between them of over 0.2 eV (0.87 on average) were 58% off, and 86% had the right sign. So rev-vdW-DF2 missed our pass mark (0.2 eV and 25%, with differences under 50% off and 85% right in sign). RPBE met it. Trends between faces are barely tested. No measured case had a halogen, a precursor or a large ligand, or was on Mo or a silicide.", "A random 162 steps were searched again on PET-MAD alone, about three times as hard and from another seed. In rev-vdW-DF2 its top was over 0.1 eV lower (about 14% of a typical barrier) in 24, and that much higher in 11. Only 10 of the lower ones were converged saddles that lead to the products, and those were at most 0.5 eV lower.", "As a test of the program alone, VASP made r²SCAN+rVV10 single points on the same structures for 1099 steps of smaller fragments without spin. Its barriers differed from our DFT code's by a mean 0.004 eV (0.6% of their mean size), and by at most 0.03."], "outcome": "The top is a saddle that was converged on DFT's forces, with a negative curvature along its mode. DFT relaxations from its two sides gave the structures before and after it. Those could stop at 0.05 eV/Å, so either may be a shelf and no true minimum.", "top_above_the_reactants_eV": {"rev-vdW-DF2": 0.98, "r²SCAN+rVV10": 1.1, "optB88-vdW": 1.0, "RPBE": 1.04, "range": "0.12 eV, 12% of their mean size (0.12 eV without RPBE)"}, "reaction_energy_eV": {"rev-vdW-DF2": -0.12, "r²SCAN+rVV10": -0.17, "optB88-vdW": -0.13, "RPBE": -0.13, "range": "0.05 eV, 36% of their mean size (0.05 eV without RPBE)", "signs": "agree"}, "rates": {"about": "By transition-state theory, at kT/h over the highest in free energy of the top and the two sides, with no tunnelling, diffusion or count of equivalent paths. Where two fragments meet, a constant is per site, and is to be multiplied by both coverages. The adsorbate's atoms vibrate harmonically on a rigid slab, with imaginary modes and those under 50 cm⁻¹ raised to that, which understates the entropy of what is loosely bound.", "°C": [200, 300, 400], "forward": {"rev-vdW-DF2_zero_point_change_to_the_top_eV": -0.22, "rev-vdW-DF2_prefactor_over_the_top_at_300_°C_per_s": "1.1e+13", "log10_rate_constant_per_s": {"rev-vdW-DF2": [4.8, 6.3, 7.4], "r²SCAN+rVV10": [3.6, 5.3, 6.5], "optB88-vdW": [4.6, 6.1, 7.2], "RPBE": [4.2, 5.8, 7.0], "range": [1.2, 1.0, 0.9], "range_without_RPBE": [1.2, 1.0, 0.9]}}, "backward": {"rev-vdW-DF2_zero_point_change_to_the_top_eV": -0.05, "rev-vdW-DF2_prefactor_over_the_top_at_300_°C_per_s": "1.1e+13", "log10_rate_constant_per_s": {"rev-vdW-DF2": [1.8, 3.8, 5.2], "r²SCAN+rVV10": [0.0, 2.3, 4.0], "optB88-vdW": [1.4, 3.5, 4.9], "RPBE": [1.1, 3.2, 4.7], "range": [1.8, 1.5, 1.2], "range_without_RPBE": [1.8, 1.5, 1.2]}}}, "in_rev-vdW-DF2": {"apart": {"CNH2*": "C to 3 Al; N to 1 Al", "CNH*": "C to 3 Al; N to 1 Al and 1 Cu", "H*": "H to 1 Al and 1 Cu"}, "along_the_path": {"before": {"eV_against_the_top_on_the_structures_mesh": -1.0, "parting_N2–H3_Å": 1.03, "bonded": "C to 4 Al; N to 1 Al"}, "top": {"eV_against_the_top_on_the_structures_mesh": 0.0, "parting_N2–H3_Å": 1.61, "bonded": "C to 4 Al; N to 1 Al; H to 1 Cu"}, "after": {"eV_against_the_top_on_the_structures_mesh": -0.61, "parting_N2–H3_Å": 2.72, "bonded": "C to 3 Al; N to 1 Al; H to 1 Al and 1 Cu"}}, "at_the_top": {"bonds_to_the_slab_Å": {"C1–Al(s)": [2.0, 2.04, 2.12, 2.53], "N2–Al(s)": [1.94], "H3–Cu(s)": [1.65]}, "own_bonds_Å": {"C1–N2": 1.44, "N2–H4": 1.02}, "bader_charge_e": -2.56, "bader_charges_e": {"C1": -1.48, "N2": -1.27, "H3": -0.18, "H4": 0.38}, "work_function_eV": {"clean": 4.6, "with_it": 4.32}, "d_band_centre_of_the_bonded_atoms_when_clean_eV": -3.3, "largest_move_of_a_slab_atom_Å": 0.51, "wavenumbers_cm-1": "1074i 247 301 373 458 525 613 778 970 1110 1286 3364", "structure_Å": "C1 0.00 0.00 0.05; N2 1.07 0.29 0.96; H3 2.02 -0.96 0.61; H4 0.90 0.13 1.96; Al(s) 0.90 -0.25 -1.85; Al(s) -1.25 1.49 -0.44; Al(s) -1.00 -1.77 -0.07; Al(s) 1.66 1.90 0.06; Cu(s) 3.26 -0.45 -0.35"}}, "run_times": ["a search for a fragment's poses with the learned potential PET-MAD (76 atoms): 203 s on 16 vCPUs (Intel Xeon).", "a search for a step's saddles with the learned potential PET-MAD (76 atoms): 952 s on 16 vCPUs (AMD EPYC).", "rev-vdW-DF2 search for a saddle and its ends in our DFT code, with the learned potential PET-MAD choosing the steps (76 atoms): 551 s on 16 vCPUs (AMD EPYC).", "rev-vdW-DF2 relaxation of a slab in our DFT code (72 atoms): 53 s on 16 vCPUs (Intel Xeon).", "rev-vdW-DF2 single point on a slab in our DFT code, with a search for lower electronic states, 3 runs (72 to 76 atoms): 18 to 276 s each on 16 vCPUs (AMD EPYC, Intel Xeon).", "r²SCAN+rVV10 single point on a slab in our DFT code, with a search for lower electronic states, 2 runs (72 to 76 atoms): 112 to 152 s each on 16 vCPUs (AMD EPYC, Intel Xeon).", "optB88-vdW single point on a slab in our DFT code, with a search for lower electronic states, 2 runs (72 to 76 atoms): 28 to 61 s each on 16 vCPUs (AMD EPYC, Intel Xeon).", "RPBE single point on a slab in our DFT code, with a search for lower electronic states, 2 runs (72 to 76 atoms): 21 to 40 s each on 16 vCPUs (AMD EPYC).", "searches for saddles and their ends with a learned potential, and not DFT (76 atoms): 15 s on one shared H100.", "rev-vdW-DF2 force constants of an adsorbate by finite differences in our DFT code (76 atoms): 589 s on 16 vCPUs (Intel Xeon)."]}